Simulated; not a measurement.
{"film": "amorphous Ge₂As₃Se₅", "guest": "Pt", "charge": "0", "method": "Plane-wave PAW DFT in our DFT code, at Γ, in fixed periodic cells with one added atom of the guest. Many starts were proposed by a learned potential, and r²SCAN found every structure here, with a cutoff of 330 eV, coarse grids and a held total spin. Energies are single points at those structures, with a free spin and the program's search for lower electronic states, in r²SCAN, r²SCAN+rVV10 and PBEsol at 570 eV, and in HSE06 and DD-PBE0 at 510 eV. (The cutoffs are smooth, and the program's warnings quote their upper ends, 10% higher.) Another method may prefer another site, spin or path than r²SCAN's. DD-PBE0 is PBE0 with 1/ε∞ of exact exchange, here 0.14. A full shell with a wide gap was tested for a magnetic state only in r²SCAN. There is no spin–orbit coupling, and no thermal or zero-point term. A cell's highest filled and lowest empty Kohn–Sham levels are given where they lie at the guest, shifted for its images, which can put them outside the gap.", "cells": "The film is modelled by 6 periodic cells, with no surface, which were chosen from 10 for a low energy and a wide gap. First a learned NEP potential quenched them from the melt at a median rate of about 0.5 K/ps under 0.3 GPa, and the learned PET-MAD-S 1.6 annealed those. r²SCAN, in an earlier build of our DFT code, then aged each by keeping whichever of over 100 local disturbances lowered it, and r²SCAN+rVV10 relaxed it to zero stress. This record uses 2 of them.", "check_against_measurements": "This film and charge haven't been checked. In the method's main check, which it missed, singly charged ions' barriers in SiO₂ and As₂Se₃ were about a quarter too low. Six looser comparisons were from 56% too low to 31% too high, and four disputed or doubtful measurements were missed by factors of 2 to 9.", "known_errors": "Cells' barriers scatter by a median 21% of their mean. A missed chain leaves a barrier too high, and a missed site too low. Searched twice as hard from another seed, 11 barriers under 2.8 eV moved by a mean of 7% (37% at worst). Higher ones are usually too high: 11 moved by a mean of 12% (39% at worst), mostly downwards. The RPA, at r²SCAN's structures, differed from 113 full shells' barriers by a mean of 4%, and VASP's r²SCAN from 14 barriers by 1%. In cells four times as large, 9 barriers at charge +1 moved by a mean of 1.4%, and 3 other saddles weren't found again. Real films have rarer and deeper traps, and other defects, than a few small cells do.", "film_alone": {"atoms_in_a_cell": {"As": 30, "Ge": 20, "Se": 50}, "density_g_per_cm3": 4.48, "r²SCAN_permittivity_at_Γ_as_a_median_of_three_cells": {"static": 9.21, "optical": 6.99}, "gap_at_Γ_eV": {"r²SCAN": 1.32, "r²SCAN+rVV10": 1.31, "PBEsol": 1.06, "HSE06": 1.78, "DD-PBE0": 1.85}, "flaws_summed_over_these_cells": {"As with 4 bonds": 1, "Ge with 3 bonds": 2, "Ge with 2 bonds": 2, "Se with 3 bonds": 3, "Se with 1 bonds": 2}}, "definitions": "A cell's barrier is the highest top on the lowest chain of hops found that takes the guest from its lowest site to a site at least 10 Å away, and counts from the lowest site. The search, in r²SCAN, pulled the guest from the low sites in many directions, ran elastic bands between some of them, converged the saddles that mattered, and relaxed to both sides of each. The other methods were run only at the first site and r²SCAN's one or two highest tops, so they can miss their own highest. It's that atom's own barrier, with no field and no other defect. The charge is the whole cell's, and the barrier has no correction for its images. The film's strain energy is that of its atoms as they stand, with the guest taken away, over the untouched film. Its lasting change compares the last site with the first, each emptied and relaxed. Two of the film's atoms count as bonded up to 0.33 Å over their covalent radii's sum, unless both are Si, Ge, B or P and they share two or more N, O or C neighbours. A bond is listed as broken or made only if their distance also changes by over 0.5 Å, and a metal's contacts with metals, Si or Ge aren't listed.", "this_charge's_mean_energy_over_the_stablest_at_mid-gap_eV": {"r²SCAN": 0.0, "HSE06": 0.0}, "methods_spread_percent_of_r²SCAN's": 19, "methods_agree_on_the_cells'_order": true, "by_cell": {"cell 1": {"search": "98 pulls and 7 bands met 99 sites and 11 converged saddles, in 6,610 force calls, of which the last 4,027 gained little or nothing.", "r²SCAN": {"lowest_site": {"film's_bonds_changed": {"broken": {"As–Se": 1, "Ge–Se": 1}, "made": {"As–Se": 1, "Ge–Se": 1}}, "neighbours_Å": "As 2.40, Se 2.42, Se 2.43, Se 2.56", "guest's_Bader_charge_e": -0.1, "cell's_moment_μB": 0, "film's_strain_energy_eV": 1.24, "atoms_within_3.6_Å_of_the_guest_xyz": "As 0.05 1.86 1.52; Se 2.00 -0.76 1.13; Se -2.17 0.60 -0.92; Se -0.50 -2.44 -0.60; As 0.70 -2.81 1.47; As 0.97 0.27 3.22; Ge -2.25 1.34 2.22; Se -2.70 -0.99 1.96"}, "highest_top": {"distance_from_the_lowest_site_Å": 6.9, "film's_bonds_changed_since_then": {"broken": {"As–Se": 1, "Ge–Se": 1}, "made": {"As–Se": 1, "Ge–Se": 1}}, "neighbours_Å": "As 2.37, As 2.43, As 2.73, Se 2.75, Se 3.15", "guest's_Bader_charge_e": -0.28, "cell's_moment_μB": 0, "film's_strain_energy_eV": 0.27, "atoms_within_3.6_Å_of_the_guest_xyz": "As 1.31 0.67 1.86; As -0.54 -2.12 -1.07; As 1.89 -1.75 -0.90; Se -1.92 1.93 -0.37; Se -2.24 -1.17 1.89; Se 2.02 0.09 -2.49; Ge -2.61 1.14 1.74; As -0.19 0.27 -3.48"}, "hops": [{"top_eV": 1.09, "neighbours_at_the_top_Å": "As 2.42, Se 2.44, Ge 2.46, As 2.50", "next_site_eV": 0.75, "neighbours_there_Å": "Ge 2.37, As 2.42, Se 2.48, Se 2.71, As 2.85", "guest_moves_Å": 1.9, "film's_largest_move_Å": 1.0, "lesser_sites_passed": 1}, {"top_eV": 1.75, "neighbours_at_the_top_Å": "As 2.35, Se 2.44, Se 2.47, Ge 2.79, Se 3.06", "next_site_eV": 0.77, "neighbours_there_Å": "As 2.37, As 2.39, As 2.46, Se 2.69", "guest_moves_Å": 4.6, "film's_largest_move_Å": 0.9, "lesser_sites_passed": 1}, {"neighbours_at_the_top_Å": "As 2.37, As 2.43, As 2.73, Se 2.75, Se 3.15", "next_site_eV": 0.48, "neighbours_there_Å": "As 2.40, Se 2.40, As 2.40, Se 2.58", "guest_moves_Å": 2.2, "film's_largest_move_Å": 1.2, "lesser_sites_passed": 1}, {"top_eV": 1.61, "neighbours_at_the_top_Å": "As 2.37, Se 2.45, Se 2.59, Se 2.68, As 2.99", "next_site_eV": 0.91, "neighbours_there_Å": "As 2.35, Se 2.39, Se 2.53, Se 2.80", "guest_moves_Å": 2.1, "film's_largest_move_Å": 0.8}, {"top_eV": 1.3, "neighbours_at_the_top_Å": "As 2.43, Se 2.46, Ge 2.55, Se 2.56, Se 2.74, Se 2.81", "next_site_eV": 0.9, "neighbours_there_Å": "Se 2.42, Ge 2.45, As 2.47, Se 2.55, Se 2.73", "guest_moves_Å": 2.1, "film's_largest_move_Å": 0.9, "lesser_sites_passed": 1}], "film's_bonds_changed_at_the_end": {"broken": {"As–As": 1, "As–Se": 1, "Ge–Se": 2}, "made": {"As–Se": 1, "Ge–Se": 1}}, "lasting_change_in_the_film_eV": 0.21}}, "cell 2": {"search": "7 paths that a learned potential proposed, 169 pulls (43 of them drawing together atoms of the film that had lost a bond) and 9 bands met 161 sites and 42 converged saddles, in 15,744 force calls, of which the last 4,947 gained little or nothing.", "r²SCAN": {"lowest_site": {"film's_bonds_changed": {"broken": {"As–As": 1, "As–Se": 1}, "made": {"As–Se": 1}}, "neighbours_Å": "Se 2.39, As 2.45, As 2.50, Se 2.50", "guest's_Bader_charge_e": -0.19, "cell's_moment_μB": 0, "film's_strain_energy_eV": 1.19, "atoms_within_3.6_Å_of_the_guest_xyz": "Se 1.90 -1.25 -0.72; As -0.33 0.43 -2.39; As 0.09 0.07 2.49; Se -2.23 1.02 0.50; As -1.09 -1.89 -2.84"}, "highest_top": {"distance_from_the_lowest_site_Å": 9.1, "film's_bonds_changed_since_then": {"broken": {"As–Se": 1}, "made": {"As–As": 1, "As–Se": 1}}, "neighbours_Å": "Se 2.41, Se 2.55, Ge 2.58, Se 2.60, As 2.88", "guest's_Bader_charge_e": -0.25, "cell's_moment_μB": 0, "film's_strain_energy_eV": 0.66, "atoms_within_3.6_Å_of_the_guest_xyz": "Se 1.02 2.18 0.07; Se 0.16 -2.05 1.51; Ge -1.77 -0.53 1.80; Se -0.35 -1.21 -2.27; As -1.29 2.52 -0.54; Ge -2.37 -1.94 -1.14; Se -3.40 -0.11 -0.06"}, "hops": [{"top_eV": 1.14, "top_is": "the highest point of a pull or a band, as no saddle converged", "neighbours_at_the_top_Å": "Se 2.40, As 2.40, As 2.46, As 2.70", "next_site_eV": 0.07, "neighbours_there_Å": "As 2.43, As 2.46, Se 2.50, As 2.50", "guest_moves_Å": 1.9, "film's_largest_move_Å": 1.9}, {"top_eV": 0.81, "neighbours_at_the_top_Å": "As 2.36, Se 2.37, As 2.42, As 2.58", "next_site_eV": 0.48, "neighbours_there_Å": "As 2.37, As 2.42, Se 2.43, As 2.64", "guest_moves_Å": 0.3, "film's_largest_move_Å": 1.3}, {"top_eV": 0.99, "neighbours_at_the_top_Å": "As 2.37, As 2.39, Se 2.55, Se 2.57", "next_site_eV": 0.72, "neighbours_there_Å": "As 2.38, As 2.39, Se 2.47, Se 2.76", "guest_moves_Å": 1.7, "film's_largest_move_Å": 1.8, "lesser_sites_passed": 1}, {"top_eV": 1.23, "neighbours_at_the_top_Å": "As 2.38, Ge 2.38, Se 2.59, As 2.62, As 2.73, Se 2.80", "next_site_eV": 0.57, "neighbours_there_Å": "As 2.35, Ge 2.40, As 2.43, Se 2.52", "guest_moves_Å": 3.5, "film's_largest_move_Å": 1.3, "lesser_sites_passed": 4}, {"top_eV": 1.52, "neighbours_at_the_top_Å": "As 2.34, Se 2.36, Ge 2.47, Se 2.55", "next_site_eV": 0.86, "neighbours_there_Å": "Se 2.42, As 2.46, Se 2.47, As 2.50", "guest_moves_Å": 3.7, "film's_largest_move_Å": 1.6, "lesser_sites_passed": 4}, {"neighbours_at_the_top_Å": "Se 2.41, Se 2.55, Ge 2.58, Se 2.60, As 2.88", "next_site_eV": 1.16, "neighbours_there_Å": "Ge 2.35, Se 2.40, Se 2.47", "guest_moves_Å": 1.9, "film's_largest_move_Å": 1.3, "lesser_sites_passed": 1}], "film's_bonds_changed_at_the_end": {"broken": {"As–Se": 1, "Ge–Se": 1}, "made": {"As–As": 1, "As–Se": 1}}, "lasting_change_in_the_film_eV": 0.0}}}, "doubts": ["Some of these results are doubtful; see the notes after them."], "notes_on_the_results": {"doubts": ["At the lowest site in cell 1, the guest binds to or undoes a flaw of the cell's own (As with 4 bonds, Ge with 2 bonds, Se with 1 bonds), which may hold some of the charge, and may be rarer in a real film.", "At the lowest site in cell 2, the guest binds to or undoes a flaw of the cell's own (Se with 1 bonds, Se with 3 bonds), which may hold some of the charge, and may be rarer in a real film."]}, "run_times": ["further relaxations at one charge, in r²SCAN at the searches' cutoff, in our DFT code, 2 runs (101 atoms): 190 to 207 s each on one H100.", "a stretch of the search for hops, in r²SCAN at the searches' cutoff, in our DFT code, 3 runs (101 atoms): 459 to 1,084 s each on one H100.", "single points in r²SCAN, with the search for lower states, in our DFT code, 8 runs (100 to 101 atoms): 152 to 2,079 s each on 8 vCPUs (AMD EPYC 9755).", "single points in r²SCAN, then r²SCAN+rVV10, then PBEsol, with the search for lower states, in our DFT code, 6 runs (101 atoms): 542 to 844 s each on 8 vCPUs (AMD EPYC 9755).", "single points in HSE06, then DD-PBE0, with the search for lower states, in our DFT code, 6 runs (101 atoms): 49 to 64 s each on one H100.", "relaxations of the film with the guest taken out, in r²SCAN at the searches' cutoff, in our DFT code, 2 runs (100 atoms): 685 to 858 s each on 4 vCPUs (AMD EPYC 9755).", "searches for saddles and their ends with a learned potential, and not DFT, 2 runs (101 atoms): 290 to 341 s each on one shared H100.", "saddles from proposed paths, in r²SCAN at the searches' cutoff, in our DFT code (101 atoms): 446 s on one H100.", "bands that could complete a lower chain, in r²SCAN at the searches' cutoff, in our DFT code (101 atoms): 91 s on one H100."]}